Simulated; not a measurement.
{"material": "amorphous In₆₅Ga₃₅ oxide", "family": "amorphous oxide semiconductors", "design": {"base": "In", "second": "Ga", "second_percent": 35, "third": null, "third_percent": 0, "fourth": null, "fourth_percent": 0}, "nominal_atomic_percent": {"Ga": 14.0, "In": 26.0, "O": 60.0}, "method": "One cell of this glass, which learned potentials quenched from the melt and DFT then relaxed. One cell's values scatter about the glass's. Springs kept the hot anions from pairing. So fast a quench leaves more disorder than a real glass has, and the composition may really crystallise or unmix. VASP then calculated the cells in r²SCAN+rVV10 at one k-point, without spin. A cell counts as relaxed if no force is over 0.15 eV/Å. A learned potential proposes how the ions follow a strain or a field, and directions in which it slides are pinned. That can leave one cell's modulus a fifth too high. The moduli are Voigt's averages, an upper bound. Neighbours are counted within 1.32 times the cation's usual distance to its three nearest anions, and their means are over the cations. The mean bond length averages each kind of bond's median. The formation energy is from the elements' crystals and molecules, whose runs had their own cutoff and k-meshes, with no correction. The electrons' responses are plain r²SCAN's. ε∞ is from our DFT code, by perturbation theory on a 3×3×3 mesh, with the cells as VASP had relaxed them. The ions' part of κ is VASP's, with Born charges from a finite field at one k-point. The spectrum is VASP's, of independent electrons on a 3×3×3 mesh, with the empty bands raised by HSE06's shift. Tauc's line is fitted where α is 30,000 to 200,000 per cm, and no gap is given where it ends well below the cells' lowest transitions. The index is at 633 nm, from our DFT code's ε∞, with that spectrum's dispersion.", "check_against_measurements": {"summary": "Against measurements on dense films and bulk glasses of oxides and oxynitrides, this method's mean error, and its root-mean-square error in a change, were: density 1% low and 5% (45 cases); Young's modulus 18% low and 21% (29 cases); index 1% high and 3% (34 cases); dielectric constant κ 3% low and 37% (76 cases); Tauc gap 13% low and 23% (31 cases, and 1 with no value). Over amorphous materials of all sorts, they were 1% high and 2% for 50 bond lengths, and 1% high and 13% for 53 coordination numbers. No formation energy or thermal conductivity was compared. Those cases had ε∞ from VASP's finite field at one k-point, so the index and κ with our DFT code's ε∞ haven't been compared with measurements.", "properties": {"density": {"bar": "met", "least_change_taken_as_resolved": "12%"}, "Young's modulus": {"bar": "missed, with an error in a change of 21% (23% among films), against a bar of 11% and 64% for predicting no change", "least_change_taken_as_resolved": "26%"}, "refractive index": {"bar": "missed, with an error in a change of 4.1% among films, against a bar of 3.5% and 19% for predicting no change", "least_change_taken_as_resolved": "7%"}, "dielectric constant κ": {"bar": "missed, with an error in a change of 37% (45% among films), against a bar of 15% and 90% for predicting no change", "least_change_taken_as_resolved": "57%"}, "mean bond length": {"bar": "missed, with an error in a change of 2.7% among films, against a bar of 2% and 22% for predicting no change", "least_change_taken_as_resolved": "4%"}, "mean coordination number": {"bar": "missed, with an error in a change of 13% (15% among films), against a bar of 10% and 69% for predicting no change", "least_change_taken_as_resolved": "17%"}}}, "atoms_in_the_cell": {"Ga": 14, "In": 26, "O": 60}, "density_g_per_cm3": 6.372, "youngs_modulus_gpa": 115.92, "mean_coordination": 5.25, "mean_bond_length_angstrom": 2.084, "formation_energy_ev_per_atom": -1.86, "static_dielectric_constant": 12.605, "refractive_index": 2.096, "bulk_modulus_gpa": 101.473, "shear_modulus_gpa": 44.258, "electronic_dielectric_constant": 4.18, "hse06_gap_between_levels_at_gamma_ev": 2.537, "failures": [], "structure_from_the_learned_potential": {"cubic_cell_side_angstrom": 10.89, "positions_angstrom": {"Ga": [[3.29, 1.8, 10.347], [10.277, 10.152, 7.313], [10.248, 10.428, 4.484], [0.629, 7.806, 1.084], [1.455, 7.618, 8.764], [7.158, 10.005, 7.657], [3.557, 8.864, 0.039], [0.548, 5.005, 3.024], [5.332, 3.057, 4.801], [4.036, 4.575, 7.506], [2.361, 4.384, 5.348], [8.653, 4.825, 0.922], [9.209, 7.308, 3.197], [6.413, 9.563, 10.448]], "In": [[8.82, 9.923, 1.774], [7.566, 1.831, 10.505], [6.043, 3.763, 1.894], [2.644, 10.554, 8.121], [2.47, 1.112, 4.968], [5.541, 6.31, 4.796], [8.446, 4.479, 4.441], [4.439, 7.984, 7.566], [4.902, 0.663, 2.054], [5.451, 1.512, 7.489], [8.657, 2.026, 7.444], [0.589, 7.24, 5.947], [6.505, 4.896, 9.098], [0.894, 2.448, 7.949], [6.407, 6.972, 1.457], [1.479, 4.787, 0.009], [10.174, 2.114, 2.389], [3.338, 6.948, 2.602], [2.723, 3.124, 2.139], [9.8, 4.839, 8.588], [4.928, 9.674, 4.839], [7.438, 0.938, 4.699], [1.717, 10.419, 2.267], [9.06, 7.596, 9.657], [0.229, 10.686, 10.224], [8.044, 7.169, 6.533]], "O": [[9.483, 6.766, 5.029], [6.346, 10.691, 6.182], [10.057, 9.046, 3.225], [4.887, 6.037, 8.198], [7.23, 0.815, 8.534], [7.666, 8.216, 2.606], [8.943, 0.632, 3.314], [10.082, 0.734, 8.526], [10.196, 3.769, 3.788], [5.191, 3.442, 8.339], [6.167, 10.734, 3.456], [4.337, 4.635, 5.497], [4.561, 2.735, 3.051], [1.868, 9.576, 0.343], [6.765, 5.063, 0.327], [0.513, 3.847, 9.405], [10.09, 3.456, 6.99], [8.707, 8.968, 7.774], [2.348, 3.963, 7.136], [2.958, 1.171, 1.249], [4.193, 0.858, 9.019], [5.318, 5.648, 2.774], [6.988, 2.446, 6.152], [3.177, 8.642, 9.146], [3.218, 3.569, 0.022], [5.911, 9.212, 8.71], [9.228, 0.318, 5.971], [7.747, 10.709, 0.186], [10.632, 0.387, 1.23], [1.513, 0.863, 6.761], [7.156, 5.397, 5.685], [1.423, 6.853, 10.517], [8.037, 6.149, 8.35], [2.062, 3.042, 4.182], [10.634, 6.844, 8.072], [0.644, 3.54, 1.608], [4.332, 1.827, 5.74], [10.615, 6.49, 2.194], [3.429, 10.718, 3.584], [0.104, 9.273, 5.824], [3.721, 9.701, 6.558], [0.726, 0.615, 3.78], [4.213, 7.77, 4.255], [2.273, 5.269, 2.112], [0.721, 9.415, 8.538], [8.184, 5.591, 2.573], [6.938, 3.128, 3.741], [1.741, 8.279, 2.506], [5.773, 2.082, 0.653], [8.085, 3.383, 9.123], [10.115, 8.751, 0.204], [1.707, 1.177, 9.525], [1.355, 5.742, 4.65], [2.311, 7.075, 7.188], [6.136, 7.943, 6.106], [9.614, 5.707, 10.577], [4.924, 10.035, 0.522], [8.587, 2.986, 1.152], [4.361, 7.418, 0.847], [7.254, 7.935, 10.698]]}}, "structure_relaxed_by_dft": {"cubic_cell_side_angstrom": 10.865, "positions_angstrom": {"Ga": [[3.299, 1.802, 10.307], [10.253, 10.137, 7.292], [10.217, 10.395, 4.463], [0.621, 7.795, 1.086], [1.45, 7.601, 8.735], [7.128, 9.968, 7.617], [3.532, 8.828, 0.039], [0.552, 4.974, 3.004], [5.318, 3.058, 4.797], [4.014, 4.565, 7.5], [2.374, 4.382, 5.314], [8.678, 4.835, 0.958], [9.174, 7.26, 3.205], [6.389, 9.559, 10.412]], "In": [[8.777, 9.876, 1.772], [7.573, 1.834, 10.481], [6.085, 3.747, 1.905], [2.63, 10.534, 8.1], [2.456, 1.108, 4.957], [5.568, 6.304, 4.782], [8.465, 4.43, 4.517], [4.422, 7.961, 7.532], [4.895, 0.671, 2.037], [5.434, 1.511, 7.478], [8.621, 2.022, 7.427], [0.597, 7.218, 5.924], [6.476, 4.886, 9.1], [0.873, 2.449, 7.909], [6.368, 6.954, 1.452], [1.463, 4.786, 10.852], [10.16, 2.096, 2.395], [3.319, 6.915, 2.629], [2.734, 3.125, 2.11], [9.753, 4.836, 8.556], [4.91, 9.667, 4.812], [7.412, 0.949, 4.672], [1.718, 10.402, 2.257], [9.034, 7.588, 9.644], [0.224, 10.684, 10.202], [8.047, 7.152, 6.54]], "O": [[9.478, 6.731, 5.035], [6.319, 10.678, 6.147], [10.037, 8.998, 3.209], [4.863, 6.029, 8.208], [7.207, 0.799, 8.519], [7.623, 8.179, 2.626], [8.913, 0.612, 3.299], [10.054, 0.763, 8.51], [10.193, 3.739, 3.795], [5.165, 3.425, 8.344], [6.164, 10.704, 3.423], [4.34, 4.641, 5.495], [4.57, 2.726, 3.035], [1.843, 9.557, 0.335], [6.777, 5.069, 0.343], [0.506, 3.855, 9.346], [10.028, 3.472, 6.929], [8.693, 8.949, 7.758], [2.331, 3.931, 7.105], [2.948, 1.169, 1.236], [4.197, 0.824, 9.002], [5.307, 5.62, 2.781], [6.959, 2.457, 6.149], [3.164, 8.621, 9.112], [3.211, 3.576, 10.858], [5.888, 9.164, 8.681], [9.194, 0.318, 5.957], [7.728, 10.7, 0.192], [10.594, 0.382, 1.232], [1.478, 0.853, 6.736], [7.151, 5.378, 5.712], [1.437, 6.851, 10.491], [7.998, 6.147, 8.36], [2.07, 3.036, 4.145], [10.6, 6.83, 8.035], [0.629, 3.521, 1.574], [4.31, 1.819, 5.73], [10.579, 6.455, 2.174], [3.422, 10.699, 3.569], [0.115, 9.247, 5.802], [3.696, 9.683, 6.526], [0.717, 0.626, 3.768], [4.22, 7.757, 4.253], [2.271, 5.251, 2.084], [0.706, 9.399, 8.524], [8.174, 5.549, 2.628], [6.949, 3.107, 3.752], [1.746, 8.265, 2.509], [5.766, 2.091, 0.633], [8.068, 3.381, 9.099], [10.076, 8.742, 0.212], [1.701, 1.191, 9.491], [1.375, 5.749, 4.612], [2.319, 7.04, 7.156], [6.145, 7.936, 6.1], [9.621, 5.703, 10.554], [4.896, 10.01, 0.524], [8.562, 2.984, 1.169], [4.336, 7.388, 0.863], [7.249, 7.942, 10.7]]}}, "run_times": ["r²SCAN response to a field in our DFT code, 4 runs (100 atoms): 27 to 30 s each on one H100."]}